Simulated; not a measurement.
{"formula": "V2CoPd6", "space_group": "Fmmm", "property": "magnetocrystalline anisotropy and orbital moments", "method": {"name": "r²SCAN with spin–orbit coupling, in the projected form, by second variation, summed by tetrahedra", "program": "dft", "known_error": "On 20 ferromagnetic metals in our tests, given their measured structures and orders, it had the measured easy direction for 16 and the anisotropy constant within a factor of two for 10, but another order can reverse its sign. r²SCAN has no unique form for spins that can tilt. On 60 random magnets with small cells, in the DFT code but with smearing, older PAW data and coarser k-meshes, the spin–orbit part in its multicollinear form, which we trust less, differed from the projected form's by a median of 21%, and had the other sign for 6. In the projected form, second variation came within 10% of self-consistent runs for 56 of the 58 of those that had both."}, "notes": ["In the calculated order, spins are opposed in all of the Co–V pairs at 2.69 Å and in none of the V–V pairs at 2.87 Å. The real crystal's pattern can be another.", "The anisotropy is for 0 K, and includes the dipolar energy. We haven't tested the orbital moments against measurements.", "An element's sites are numbered as they come in the structure.", "The remaining notes are on the crystal's structure and ground state.", "r²SCAN puts the magnetic metals Cr, Fe and Co too low in energy beside many of their compounds, so one that has been made can seem unstable, most of all where that element is among its competing phases.", "r²SCAN can give a metal moments that are too large, or that the real one lacks, and can choose the wrong order."], "caution": "Some of these results are doubtful; see the notes after them.", "structure": {"cell": {"a": 3.885, "b": 11.287, "c": 11.687}, "sites": [["V", "8i", 0, 0, 0.3405], ["Co", "4a", 0, 0, 0], ["Pd", "8h", 0, 0.3406, 0], ["Pd", "16m", 0, 0.1565, 0.1674]], "relaxed_in": "r²SCAN", "starting_structure": "a calculated one from the Alexandria database"}, "values": {"anisotropy_constant_MJ_per_m3": 0.11, "anisotropy_energy_meV_per_magnetic_atom": 0.03, "easy_axis": "c", "hard_axis": "b", "direction_is_clear_of_the_k_point_error": false, "spin_magnetisation_T": 0.13, "orbital_moments_μB": {"spins along c": {"V": 0.017, "Co": 0.068, "Pd1": 0.011, "Pd2": 0.01}, "spins along a": {"V": 0.016, "Co": 0.069, "Pd1": 0.016, "Pd2": 0.006}}}, "ground_state": {"method": "r²SCAN", "program": "dft", "energy_above_hull_meV_per_atom": 23, "magnetic_order": "ferrimagnetic", "kind_of_order_is_decided_in_this_method": false}, "notes_on_the_results": {"notes": ["Spin–orbit coupling is added to the collinear state by second variation. In r²SCAN the spin moments within atomic spheres are V 1.55, Co −2.04, Pd1 −0.07 μB. The magnetic atoms are taken to be those of V and Co.", "The easiest direction comes out as c. Spins along a cost 0.0305 meV per magnetic atom more, and along b, the hardest, 0.0341. The barrier between the first two is K = 0.114 MJ/m³, to within about 0.072 from the k-points and how they are summed. K is too near its error, so which direction is easier isn't settled.", "In meV per magnetic atom, the energy along a less that along c is made of +0.0297 from spin–orbit coupling in second variation with smearing, +0.0080 from removing the smearing and −0.0072 from the dipolar fields between the atoms (without a sample's shape). Half the change in each element's spin–orbit energy is V −0.0095, Co +0.0119, Pd +0.0233. That splits what two elements cause together equally between them, and would add up to the first part if second order were exact.", "Orbital moments are means over a site's atoms, projected on orthogonalised (Löwdin) atomic orbitals, in second variation, and positive where parallel to the atom's spin.", "The anisotropy field 2|K|/M would be 2.16 T and the hardness 2.85, but no field, magnetic hardness or energy product is given as a value, since K's sign isn't settled.", "The dipolar part is summed over the spin density of the run without spin–orbit coupling. It leaves out each atom's field on itself, taking an atom to be all the points that lie nearest to it. With touching spheres as the atoms, it would be −0.0071 meV per magnetic atom, in place of −0.0072.", "In its projected form, r²SCAN sees the spin density only along the direction that is being tested, so a tilt of the spins away from that direction has no exchange field.", "The finest k-mesh has 3,000 points. The directions' energies are summed on it by tetrahedra, which have no smearing but converge more slowly with the k-mesh. The density, the spin and orbital moments and the elements' shares have a Gaussian smearing of 0.1 eV. The PAW data and the cutoff, of 561 eV, are the defaults of the DFT code.", "The remaining notes are on the crystal's structure and ground state.", "The magnetic order is undecided, since the lowest states are too close to rank with confidence."]}, "run_times": {"this_property": ["r²SCAN single point (9 atoms, 375 k-points, spin-polarised): 65 s on 4 vCPUs (Intel Xeon).", "NumPy and SciPy, dipolar sum over the spin density: 6 s on 4 vCPUs (Intel Xeon).", "r²SCAN single point with force-theorem magnetic anisotropy, continued from the converged state (9 atoms, 375 k-points, 3,000-point k-mesh for the non-self-consistent bands, spin-polarised): 7.0 min on 4 vCPUs (Intel Xeon).", "Together these used 33 vCPU-minutes."]}}